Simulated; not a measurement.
{"formula": "La2Zn3Ga4Sn", "space_group": "P-4m2", "property": "plasma frequency and Fermi velocity", "method": {"name": "r²SCAN", "program": "The DFT code and BoltzTraP2 26.3.1", "known_error": "In our tests on 28 metals, its plasma frequencies missed the measured ones by 13% in the median and were mostly too high, most of all in the magnets Fe and FeSn, at 1.7 and 2.6 times the measured."}, "notes": ["BoltzTraP2 interpolated the bands from 12028 irreducible k-points. The sums over the Fermi surface are at 300 K, without spin–orbit coupling. The plasma frequency is Drude's, unscreened. All electrons are taken to have one mean free path λ, which isn't calculated. Correlations that make electrons heavier are left out.", "The remaining notes are on the crystal's structure and ground state.", "r²SCAN puts grey tin, the reference for Sn, about 0.1 eV per atom too far below white tin, the metal (against the real difference in Mehl et al., arXiv:2010.07168). So a metal's formation energy can be about 0.1 eV too high for each Sn atom, as our fit to measured intermetallics also finds, with a wide scatter. That changes its energy above the hull only where elemental Sn is a competing phase."], "values": {"plasma_frequency_eV": 3.07, "rms_fermi_velocity_1e5_m_per_s": 5.6, "resistivity_times_mean_free_path_1e-16_ohm_m2": 33.2, "lowest_plasma_frequency_eV": 1.93, "highest_plasma_frequency_eV": 3.5, "resistivity_times_mean_free_path_along_best_axis_1e-16_ohm_m2": 27.0, "resistivity_times_mean_free_path_along_worst_axis_1e-16_ohm_m2": 61.4}, "structure": {"cell": {"a": 4.396, "c": 10.67}, "sites": [["La", "2g", 0, 0.5, 0.2611], ["Zn", "1a", 0, 0, 0], ["Zn", "2g", 0, 0.5, 0.6235], ["Ga", "1c", 0.5, 0.5, 0.5], ["Ga", "1d", 0, 0, 0.5], ["Ga", "2g", 0, 0.5, 0.8515], ["Sn", "1b", 0.5, 0.5, 0]], "relaxed_in": "r²SCAN", "starting_structure": "a calculated one from the Alexandria database"}, "ground_state": {"method": "r²SCAN", "program": "dft", "energy_above_hull_meV_per_atom": 51, "magnetic_order": "none"}, "notes_on_the_results": {"notes": ["The plasma frequency is 3.50 eV in the ab plane and 1.93 along c, with a root mean square of 3.07. On their own k-mesh, these sums have 0.24 states per eV and atom at the Fermi level.", "The resistivity times λ is 27.0 × 10⁻¹⁶ Ω m² in the ab plane and 61.4 along c, with a harmonic mean of 33.2."]}, "run_times": {"this_property": ["r²SCAN single point with band energies (10 atoms, 256 k-points, bands at 50 k-points): 23 s on 4 vCPUs (AMD EPYC).", "r²SCAN single point with band energies, 17 runs (10 atoms, 256 k-points): from 13 s (bands at 105 k-points) to 1.7 min (bands at 2,406 k-points) on 16 vCPUs (AMD EPYC), summing to 15 min.", "BoltzTraP2, band interpolation and Boltzmann transport, 5 runs (10 atoms): from 5 s (4 bands, 50 irreducible k-points) to 17 s (5 bands, 1,560 irreducible k-points) on 4 vCPUs (AMD EPYC), summing to 39 s.", "BoltzTraP2, band interpolation and Boltzmann transport, 2 runs (10 atoms, 5 bands): 98 s (4,356 irreducible k-points) and 13 min (12,028 irreducible k-points) on 32 vCPUs (AMD EPYC).", "Together these used 12 vCPU-hours."]}}